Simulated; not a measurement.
{"formula": "CuBSe2", "space_group": "I-42d", "property": "core-level shift in X-ray photoemission", "of": {"line": "B 1s", "reference": "ZrB₂, in space group 191"}, "method": {"name": "r²SCAN without spin–orbit coupling, with a core electron taken out of one atom in a supercell of 64 atoms, and the valence electrons relaxed (ΔSCF). Our own script subtracts the reference crystal's result", "program": "VASP 6.6.1, with our DFT code and pydefect 0.10.1 for a charged supercell's images", "known_error": "In our tests on 31 lines of mostly covalent crystals with a gap and no oxygen or halogen, it missed the measured shifts by 0.3 eV on average, usually too high, and by about 0.9 in diamond, AlN and ZnS, while in ionic oxides most shifts were about 1 eV too high."}, "notes": ["The hole leaves the supercell charged. The screening part includes a correction of +0.23 eV for its periodic images, with the electrons' permittivity of 8.7 to 8.9 that our DFT code gives in r²SCAN.", "Counted from the valence band's top, as the known error's measurements of such crystals are too, a shift tells as much of that top as of the atom's charge. Counted from the Fermi level, as most spectra are, the line would lie higher by up to that top's real distance from the conduction band. The top is r²SCAN's, whose error differs between kinds of state, so a small shift between two crystals with unlike tops may be the functional's.", "A positive shift is a higher binding energy than the reference's. The initial-state part is from the level's depth in the ground state, and the screening part is positive where the hole is screened less well than in the reference. Satellites, vibrations and surfaces are left out.", "The level's depth is from the crystal's own cell, and the screening part from two runs of the supercell with the same settings, with the hole and without. There the hole's atom is a species of its own, and the others may have softer PAW files.", "The reference was calculated at its measured structure.", "The remaining notes are on the crystal's structure and ground state.", "r²SCAN puts Cu's and Ag's filled d levels too high, so such a compound's gap is typically 0.6 to 1.1 eV too narrow, and can close."], "values": {"binding_energy_from_the_valence_band_top_eV": 189.95, "binding_energy_shift_eV": 2.05, "initial_state_part_eV": 2.14, "screening_part_eV": -0.09, "counted_from": "the valence band's top", "reference_counted_from": "the Fermi level"}, "structure": {"cell": {"a": 5.287, "c": 9.67}, "sites": [["Cu", "4a", 0, 0, 0], ["B", "4b", 0, 0, 0.5], ["Se", "8d", 0.2963, 0.25, 0.125]], "relaxed_in": "r²SCAN", "starting_structure": "a calculated one from the Materials Project"}, "ground_state": {"method": "r²SCAN", "program": "our DFT code", "energy_above_hull_meV_per_atom": 42, "magnetic_order": "none"}, "run_times": {"this_property": ["Our DFT code, r²SCAN DFPT permittivity and Born charges with their ground state (8 atoms, 128 k-points, 128-point k-mesh for the density and further k-points of its own for the field's response): 36 s on 4 vCPUs (AMD EPYC).", "pydefect, image-charge correction: 2 s on 4 vCPUs (AMD EPYC).", "Its runs, timed or not, include those on its reference."]}}